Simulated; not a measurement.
{"formula": "Na3Sn2ClF6", "space_group": "R-3c", "property": "relaxed structure and ground state", "method": {"name": "r²SCAN+rVV10", "program": "dft", "spin_orbit_shift_from": {"band gap": "r²SCAN+rVV10+SOC", "formation energy": "r²SCAN+rVV10+SOC"}, "in_general": "The crystal is relaxed with density functional theory in a plane-wave PAW code, using r²SCAN+rVV10, with spin. That is r²SCAN, a meta-GGA functional, with the nonlocal rVV10 term for dispersion forces. DFT starts from a learned potential's guess (PET-MAD or PET-OMat) where that lies near the starting structure, and from the starting structure too where the guess goes far. A few collinear magnetic orders are tried wherever a moment survives, and the relaxation keeps the starting symmetry unless such an order lowers it. All this is at 0 K, for perfectly ordered crystals, without zero-point energy, spin–orbit coupling or a Hubbard U."}, "values": {"volume_Å3_per_atom": 16.36, "density_g_per_cm3": 3.86, "formation_energy_eV_per_atom": -2.607, "cohesive_energy_eV_per_atom": 4.02, "band_gap_eV": 3.53, "least_direct_gap_eV": 3.77, "formation_energy_with_spin_orbit_eV_per_atom": -2.602, "band_gap_with_spin_orbit_eV": 3.51, "magnetic_order": "none"}, "structure": {"cell": {"a": 5.672, "c": 42.277}, "sites": [["Na", "6b", 0, 0, 0], ["Na", "12c", 0, 0, 0.184], ["Sn", "12c", 0, 0, 0.1069], ["Cl", "6a", 0, 0, 0.25], ["F", "36f", 0.0418, 0.4179, 0.3064]], "relaxed_in": "r²SCAN+rVV10", "starting_structure": "a calculated one from the Materials Cloud three-dimensional crystals database, as copied in the data set Massive Atomic Diversity", "before_relaxation": {"space_group": "R-3c", "cell": {"a": 5.726, "c": 43.025}, "sites": [["Na", "6b", 0, 0, 0], ["Na", "12c", 0, 0, 0.1845], ["Sn", "12c", 0, 0, 0.1072], ["Cl", "6a", 0, 0, 0.25], ["F", "36f", 0.0418, 0.4178, 0.3062]]}}, "notes_on_the_results": {"notes": ["Relaxed Na₃Sn₂ClF₆: space group R-3c, 24 atoms in the primitive cell, 16.36 Å³ per atom, 3.86 g/cm³", "Neighbours: Na1 has 6 F at 2.24 Å [NaF₆ octahedron, angles 83 to 97°]. Na2 has 6 F (3 at 2.30 and 3 at 2.43 Å) and 1 Cl at 2.79 Å. Sn has 3 F at 2.08 Å [SnF₃ trigonal pyramid]. Cl has 2 Na at 2.79 Å (180° apart). F has 1 Sn at 2.08 Å and 3 Na (1 at 2.24, 1 at 2.30 and 1 at 2.43 Å). The shortest Na–Sn distance is 3.26 Å, Na–Na 3.36 Å and Sn–Sn 3.83 Å.", "Formation energy: −2.607 eV per atom, from bcc Na (space group Im-3m), grey Sn (space group Fd-3m), Cl₂ molecules and F₂ molecules.", "Magnetism: no moments survive from a start with parallel spins.", "Band gap (r²SCAN+rVV10): 3.53 eV, indirect, from the zone-boundary point k = (0, 0.5, 1) to a point near k = (0.33, 0.33, 0). The least direct gap is 3.77 eV, at a point near k = (0.28, 0.36, 1). Here k is in the reciprocal axes of the conventional cell.", "Band gap in r²SCAN+rVV10, with spin–orbit coupling: 3.51 eV, against 3.53 eV without it. With it the least direct gap is 3.75 eV.", "In r²SCAN+rVV10 the coupling raises the formation energy by 0.005 eV per atom, to −2.602."]}, "run_times": {"this_calculation": ["The learned potential PET-MAD, first guess at the structure, which DFT may not use (24 atoms): 10 s on 4 vCPUs (Intel Xeon).", "r²SCAN+rVV10 single point, 2 runs (24 atoms): 5 s (16 k-points) and 17 s (32 k-points, spin-polarised) on 4 vCPUs (AMD EPYC).", "r²SCAN+rVV10 single point (24 atoms, 98 k-points): 6 s on 16 vCPUs (AMD EPYC).", "r²SCAN+rVV10 relaxation (24 atoms, 32 k-points, 7 steps): 13 s on 16 vCPUs (AMD EPYC).", "r²SCAN+rVV10 single point with band energies, 3 runs (24 atoms, 32 k-points): from 7 s (bands at 19 k-points) to 9 s (bands at 46 k-points) on 16 vCPUs, summing to 24 s.", "r²SCAN+rVV10+SOC single point with band energies (24 atoms, 16 k-points, bands at 8 k-points): 10 s on 16 vCPUs (Intel Xeon).", "Together these used 16 vCPU-minutes."]}}